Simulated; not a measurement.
{"formula": "K2Mn(SO4)2·2H2O", "space_group": "P-1", "property": "the band gap in the modified Becke–Johnson potential, a semilocal stand-in for a hybrid", "method": {"name": "the mBJ potential, starting from the crystal as relaxed in r²SCAN+U (U = 1.7 eV on Mn)", "program": "VASP 6.6.1", "run_in": "mBJ", "in_general": "Tran and Blaha's potential (2009) is made for gaps. It is self-consistent on the ground state's structure and magnetic order, without spin–orbit coupling. In our tests against measured gaps, it erred by 0.2 eV without bias for 29 common s–p semiconductors, where r²SCAN was 0.55 too low. mBJ averaged 0.7 too low for wide-gap insulators, 0.4 for empty d shells and 1.3 for copper(I). Open d shells can be far off. VASP gives the potential and its levels, and our own scripts find the band edges.", "caveats": ["The authors of mBJ fitted its two parameters to the measured band gaps of 23 solids, and this crystal may have been among them."]}, "values": {"band_gap_in_mBJ_in_eV": 5.21, "excess_of_the_least_direct_gap_over_the_band_gap_in_mBJ_in_eV": 0}, "structure": {"cell": {"a": 6.543, "b": 7.312, "c": 10.693, "alpha": 72.76, "beta": 74.07, "gamma": 69.93}, "sites": [["K", "2i", 0.2102, 0.249, 0.0994], ["K", "2i", 0.2635, 0.733, 0.43], ["Mn", "2i", 0.2465, 0.0321, 0.7496], ["H", "2i", 0.1616, 0.4315, 0.7173], ["H", "2i", 0.2638, 0.6563, 0.8612], ["H", "2i", 0.3694, 0.6769, 0.7082], ["H", "2i", 0.3659, 0.3355, 0.7923], ["S", "2i", 0.2559, 0.7748, 0.075], ["S", "2i", 0.2679, 0.2274, 0.4138], ["O", "2i", 0.0746, 0.3693, 0.36], ["O", "2i", 0.1113, 0.8752, 0.1846], ["O", "2i", 0.142, 0.6585, 0.0417], ["O", "2i", 0.1903, 0.1068, 0.5468], ["O", "2i", 0.235, 0.7271, 0.7721], ["O", "2i", 0.2931, 0.3187, 0.729], ["O", "2i", 0.3087, 0.9327, 0.9558], ["O", "2i", 0.3929, 0.087, 0.323], ["O", "2i", 0.4165, 0.3324, 0.4255], ["O", "2i", 0.4646, 0.6446, 0.1184]], "relaxed_in": "r²SCAN+U (U = 1.7 eV on Mn)", "starting_structure": "a measured one from the Crystallography Open Database"}, "notes_on_the_results": {"notes": ["Band gap in mBJ, by VASP, on the structure and in the magnetic order that r²SCAN+U gave: 5.21 eV, direct, at the zone-boundary point k = (0.5, 0.5, 0). Here k is in the reciprocal axes of the conventional cell.", "The potential's strength c, which follows from the cell's mean of |∇ρ|/ρ, is 1.48. Becke and Johnson's own potential has c = 1.", "Band gap in r²SCAN+U itself, by our DFT code in the ground state: 4.80 eV, indirect, from the zone-boundary point k = (0.5, 0.5, 0) to Γ.", "Moments within atomic spheres in mBJ: Mn 4.42 μB (r²SCAN+U has 4.29)."]}, "run_times": {"this_calculation": ["VASP, mBJ ground state and band-edge search, including its r²SCAN start (38 atoms, 24 k-points, spin-polarised): 2.4 h on 16 vCPUs (AMD EPYC)."]}}